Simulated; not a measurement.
{"formula": "CsLiMnI4", "space_group": "P2_1/m", "property": "orbital make-up of the electronic states", "method": {"name": "r²SCAN+U+rVV10 (U = 1.7 eV on Mn), with Löwdin's projections of the states", "program": "our DFT code", "known_error": "In our tests on eleven compounds of Cr to Ni, VASP's U, which acts on other orbitals than our DFT code's, gave the d states 1 to 9 points more of the valence edge, in one made the lowest empty state another band's, and moved the d states' centre up by up to 0.4 eV and the anion's p down by up to 0.6 in the five where those were compared, while another choice of orbitals often changes a share by 10 to 60% of itself."}, "notes": ["Our DFT code projects the states on free atoms' orbitals, made orthogonal by Löwdin's method, and our own script averages over energy, so counts and shares are approximate.", "A shell's centre is the mean energy of the middle 80% of its filled states, over all its element's atoms, and its marks are the means around their 10% and 90% points. Its count includes its share of the bonds, so a formally empty shell has one too.", "Energies are from the valence-band top, and states are counted down to −12 eV, or −17 for Cs 5p and I 5p. A shell may have gaps between its marks, so its centre is a mean and needn't be a level. Weight in a distant band can pull a mark far out, and the centre too.", "The U lowers the filled states of the shell that it acts on and raises the empty ones, so these figures depend on its size.", "The shares of the highest filled and the lowest empty state are means over any states that are degenerate with them. Those within 0.3 eV can differ, since a flatter band nearby can outweigh that state.", "The rest of the states lies in shells that aren't named, such as most elements' outer s, or in no orbital, as between the atoms. Most metals' empty p shells aren't projected on, so their neighbours' counts and shares take in part of that weight.", "The empty d shell of Cs isn't projected on, so the other atoms' shares take in part of that weight.", "These states are calculated without spin–orbit coupling, which would split Cs 5p and I 5p.", "The remaining notes are on the crystal's structure and ground state.", "In our tests on five chlorides and bromides, the gap in r²SCAN with a U was up to 1.5 eV too narrow.", "With spin–orbit coupling a gap in r²SCAN+U+rVV10 is usually too narrow, so it needn't be nearer the real one than the gap without.", "r²SCAN+U+rVV10 can choose the wrong magnetic order, or give one to a crystal that really has none."], "values": {"filled_shells": {"Cs 5p": {"electrons_per_atom": 6.0, "centre_eV": -7.76, "lower_mark_eV": -7.8, "upper_mark_eV": -7.7}, "Mn 3d": {"electrons_per_atom": 5.3, "centre_eV": -3.78, "lower_mark_eV": -4.1, "upper_mark_eV": -1.5}, "I 5p": {"electrons_per_atom": 5.6, "centre_eV": -1.57, "lower_mark_eV": -3.0, "upper_mark_eV": -0.6}}, "shares_within_0.3_eV_of_the_valence_band_top_percent": {"I 5p": 95, "Mn 3d": 4, "the rest": 1}, "shares_within_0.3_eV_of_the_conduction_band_bottom_percent": {"Mn 3d": 82, "I 5p": 5, "the rest": 13}, "shares_of_the_highest_filled_state_percent": {"I 5p": 95, "Mn 3d": 5, "the rest": 1}, "shares_of_the_lowest_empty_state_percent": {"Mn 3d": 71, "I 5p": 6, "the rest": 23}}, "structure": {"cell": {"a": 6.933, "b": 8.09, "c": 10.323, "beta": 106.59}, "sites": [["Cs", "2e", 0.2559, 0.25, 0.4272], ["Li", "2e", 0.3696, 0.25, 0.9988], ["Mn", "2e", 0.7091, 0.25, 0.8162], ["I", "2e", 0.8327, 0.25, 0.5918], ["I", "2e", 1.0006, 0.25, 0.0511], ["I", "4f", 0.4328, 0.0009, 0.7936]], "relaxed_in": "r²SCAN+U+rVV10 (U = 1.7 eV on Mn)", "starting_structure": "a calculated one from the Alexandria database"}, "ground_state": {"method": "r²SCAN+U+rVV10", "program": "our DFT code", "energy_above_hull_meV_per_atom": 48, "magnetic_order": "antiferromagnetic"}, "notes_on_the_results": {"notes": ["The highest energy at which Cs 5p holds most of the states is −7.67 eV, and the next band begins 3.55 eV above that."]}, "run_times": {"this_property": ["Our DFT code, r²SCAN+U+rVV10 single point with density of states (14 atoms, 36 k-points, 378-point k-mesh for the density of states, spin-polarised): 4.9 min on 16 vCPUs (Intel Xeon)."]}}